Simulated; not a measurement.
{"formula": "Li3Sc2PuTe6", "space_group": "C2/m", "property": "magnetic ground state among collinear orders", "method": {"name": "r²SCAN+rVV10", "program": "dft", "known_error": "On compounds of Ce, Yb and the actinides in our tests, it told rightly whether a magnet has a net moment or is an antiferromagnet in 29 of 41, and gave moments to 30 of 43 that have no magnetic order."}, "notes": ["The moments are spins alone, and a site's is that within a sphere whose radius is about 0.4 of its atom's shortest bond.", "The values with spin–orbit coupling rest on a further run, with no atom moved and the spins started along c. All the others leave it out. A small change in an actinide's spin doesn't show that the coupling matters little.", "A partly filled 5f shell has several states in r²SCAN, and a calculation can end in one that is up to 0.1 eV per atom above the lowest, with another gap and another ranking of the magnetic orders.", "The moments on plutonium are the spins alone, without the orbital moment, which opposes the spin and is usually as large or larger. The real moments on plutonium, and their order, may be quite different, or they may vanish. With five 5f electrons plutonium's real moment is about 1 μB at most, and with six it is zero, so a larger spin here doesn't mean a larger real moment.", "With moments on an open 5f shell, the gap in r²SCAN+rVV10 was typically one to two thirds of HSE06's in our tests, both without spin–orbit coupling, which may narrow them."], "caution": "Some of these results are doubtful; see the notes after them.", "structure": {"cell": {"a": 7.334, "b": 12.786, "c": 7.353, "beta": 109.7}, "sites": [["Li", "2a", 0, 0, 0], ["Li", "4g", 0, 0.3383, 0], ["Sc", "4h", 0, 0.1672, 0.5], ["Pu", "2d", 0, 0.5, 0.5], ["Te", "4i", 0.2332, 0, 0.749], ["Te", "8j", 0.242, 0.1755, 0.2517]], "relaxed_in": "r²SCAN+rVV10", "starting_structure": "a calculated one from the Alexandria database"}, "values": {"magnetic_order": "antiferromagnetic", "kind_of_order_is_decided_in_this_method": true, "net_moment_μB_per_formula_unit": 0.0, "site_moments_μB": {"Pu": [4.94, -4.94]}, "with_spin_orbit": {"sizes_of_spin_moments_μB": {"Pu": 4.75}}, "without_it_on_the_same_k_points": {"sizes_of_spin_moments_μB": {"Pu": 4.94}}, "list_of_orders": [{"order": "spins opposed in none of the Pu–Pu pairs at 7.33 Å, all at 7.35 Å and all at 7.37 Å", "energy_meV_per_magnetic_atom": -2.3}, {"order": "the ground state's order (spins opposed in all of the Pu–Pu pairs at 7.33 Å, all at 7.35 Å and half at 7.37 Å)", "energy_meV_per_magnetic_atom": -2.2}, {"order": "spins opposed in all of the Pu–Pu pairs at 7.33 Å, none at 7.35 Å and half at 7.37 Å", "energy_meV_per_magnetic_atom": -2.2}, {"order": "spins opposed in none of the Pu–Pu pairs at 7.33 Å, all at 7.35 Å and none at 7.37 Å", "energy_meV_per_magnetic_atom": -1.5}, {"order": "parallel spins", "energy_meV_per_magnetic_atom": 0}]}, "ground_state": {"method": "r²SCAN+rVV10", "program": "dft", "energy_above_hull_meV_per_atom": 20}, "notes_on_the_results": {"notes": ["By their coarse meshes of k-points, the list's energies can be several meV off.", "Spins are opposed in all of the Pu–Pu pairs at 7.33 Å and in all at 7.35 Å. The spins form alternating (1 1 −1) layers, 5.4 Å apart. With its spins parallel, the net moment is 5.00 μB per formula unit, which counts the spin outside the spheres too.", "This is the lowest state found from six collinear starts. The list's distances and energies, per Pu, are from rougher runs with fewer k-points, on the structure relaxed from parallel spins. With the full k-points, and relaxed only where that promised a gain, this state lies 1.8 meV per Pu below parallel spins. Relaxing this order promised next to no gain, so its structure is the one to which the parallel start relaxed. The order that is lowest in the list has no final run to set against this one, so the pattern of the opposed spins is in doubt. The list leaves out further states, from −1.1 up.", "The ground state's band edges weren't searched for again with spin–orbit coupling, so its gap with that may be too wide."]}}